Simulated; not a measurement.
{"formula": "Cu2CdGeSe4", "space_group": "Pmn2_1", "property": "point defect", "of": {"defect": "Cd on Cu's site"}, "method": {"name": "r²SCAN supercell at one k-point, searched from several starting structures in PBEsol, corrected for its size, and set against HSE06's band edges", "program": "VASP 6.6.1, with our DFT code for the band edges and the permittivity, and pydefect 0.10.1 for the correction"}, "notes": ["The remaining notes are on the crystal's structure and ground state.", "r²SCAN puts Cu's and Ag's filled d levels too high, so such a compound's gap is typically 0.6 to 1.1 eV too narrow, and can close."], "caution": "Some of these results are doubtful; see the notes after them.", "structure": {"cell": {"a": 8.102, "b": 6.891, "c": 6.62}, "sites": [["Cu", "4b", 0.2486, 0.1723, 0], ["Cd", "2a", 0, 0.3446, 0.4961], ["Ge", "2a", 0, 0.6745, 0.995], ["Se", "2a", 0, 0.3389, 0.8984], ["Se", "2a", 0, 0.7048, 0.3575], ["Se", "4b", 0.2336, 0.8463, 0.8627]], "relaxed_in": "r²SCAN", "starting_structure": "a calculated one from the Open Quantum Materials Database"}, "values": {"host_band_gap_eV": 0.94, "stable_charges": [1, 0], "transition_levels": [{"charges": "+1/0", "above_valence_band_eV": 0.93, "below_conduction_band_eV": 0.01, "kind": "shallow donor"}], "formation_energy_with_fermi_level_at_valence_band_top_eV": {"+1": -0.1, "0": 0.82}, "formation_energy_with_fermi_level_in_mid_gap_eV": 0.36, "growth_for_these_energies": {"favours_the_defect": "most", "chemical_potentials_from_elements_at_0_K_eV": {"Cd": -1.05, "Cu": -0.2}, "in_equilibrium_with": ["the phases into which the crystal would decompose, in its place", "elemental Ge", "solid CdSe from the Materials Project", "solid GeSe₂ from the Materials Project", "solid Cu₅Ge₂Se₇ (structure by analogy)"]}}, "ground_state": {"method": "r²SCAN", "program": "our DFT code", "energy_above_hull_meV_per_atom": 6, "magnetic_order": "none"}, "notes_on_the_results": {"notes": ["Charges from +1 to −1 were calculated, in a supercell of 48 atoms whose images lie 9.6 Å apart. There, at one mean-value k-point, away from Γ, VASP relaxed ten defect structures with PBEsol, and then, with r²SCAN, the best at each charge that the defect held. A relaxation stops, often at its first step in the second functional, once it is predicted to gain under 4 meV more in the first or 8 meV in the second, and that gain is counted. One that runs out of steps may have up to 50 meV left. The size correction (after Kumagai and Oba) uses a static permittivity of 12.0 to 12.6 by axis, from our DFT code's perturbation theory with r²SCAN. That functional gives this crystal a direct gap of only 0.21 eV, so the permittivity is a rough one, from a coarse k-mesh that avoids the points of high symmetry.", "Aligned by the mean electrostatic potential, HSE06's valence-band top lies 0.55 eV below r²SCAN's, and its conduction-band bottom 0.17 eV above r²SCAN's, whose gap is 0.21 eV with the supercell's settings. Unless it is said below, a deep level stays put while those edges move, so its depth changes by that edge's shift.", "The level (+1/0) is shallow: no deeper state of its electron was found by a search that began in PBEsol, and a hydrogen-like model with a calculated band mass of 0.09 free-electron masses binds it by under 0.01 eV.", "At a charge of +1, it has 4 Se at 2.63 to 2.65 Å, where Cu had 4 Se at 2.40 to 2.43 Å.", "These energies put the crystal 6 meV per atom above its competing phases of other formulas, which is within the functional's error, so it is taken as level with them, which narrows the chemical potentials' range or fixes them.", "At a charge of −1 the extra electrons spread widely from each of the search's usual starting structures that settled in PBEsol, whose conduction band lies too low. So four distorted starting structures were relaxed again at a k-point where that band lies 0.34 eV higher. None gave a settled structure with those electrons localised in the gap. A DX centre isn't ruled out.", "With the Fermi level less than 0.10 eV above the valence-band top its energy is below zero, so it would form until it had pushed the Fermi level back.", "With so narrow a gap in r²SCAN the bands are far from parabolic, so the band mass is rough, and so is a shallow level's depth. Only the nearest neighbours are listed, so longer bonds may be left out.", "Another form of this crystal is 3 meV per atom lower, so this one may be unstable to a distortion that this supercell can't hold."], "on_the_method": {"known_error": "This sort of defect wasn't checked systematically, but donors' levels deeper than 0.1 eV were 0.4 eV from measured ones on average, and anion vacancies' 0.6 eV; formation energies were 0.5 eV off for Schottky and Frenkel pairs, nearly all in halides, and a like calculation of neutral oxygen vacancies was 0.8 eV off."}}, "run_times": {"this_property": ["Our DFT code, r²SCAN single point (16 atoms, 36 k-points): 26 s on 4 vCPUs (AMD EPYC).", "Our DFT code, HSE06 single point, 2 runs (16 atoms, 54 k-points): 4.3 to 4.7 min each on 16 vCPUs (AMD EPYC).", "Our DFT code, HSE06 single point with band energies (16 atoms, 54 k-points, bands at 4 k-points): 7.3 min on 16 vCPUs (AMD EPYC).", "Our DFT code, r²SCAN single point with band energies (16 atoms, 54 k-points, bands at 4 k-points): 33 s on 4 vCPUs (AMD EPYC).", "Our DFT code, r²SCAN DFPT permittivity and Born charges with their ground state (16 atoms, 36 k-points): 11 min on 16 vCPUs (AMD EPYC).", "Our DFT code, r²SCAN DFPT Γ-point phonons with their ground state (16 atoms, 36 k-points): 98 min on 16 vCPUs (AMD EPYC).", "pydefect, finite-size charge corrections, 9 runs: 2 to 3 s each on 4 vCPUs (AMD EPYC), summing to 23 s.", "Its runs, timed or not, include those on the perfect crystal, and any on an element, but not those behind its hull of competing phases."]}}